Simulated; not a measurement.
{"formula": "Hf3Ru4Zn", "space_group": "P4/mmm", "property": "orbital make-up of the electronic states", "method": {"name": "r²SCAN, with Löwdin's projections of the states", "program": "our DFT code", "known_error": "In our tests on 61 crystals, our DFT code and VASP agreed within 0.05 eV on a centre and 1 point on a share nine times in ten, but another choice of orbitals often changes a share by 10 to 60% of itself, and typically moves a centre by 0.1 eV, or by 0.3 for an early metal's d and 0.7 for a metal's p."}, "notes": ["Our DFT code projects the states on free atoms' orbitals, made orthogonal by Löwdin's method, and our own script averages over energy, so counts and shares are approximate.", "A shell's centre is the mean energy of the middle 80% of its filled states, over all its element's atoms, and its marks are the means around their 10% and 90% points. Its count includes its share of the bonds, so a formally empty shell has one too.", "In our tests against measurement (in arXiv:1505.05245 and arXiv:2007.11150), r²SCAN put the d states of Zn and Cd 1.6 to 3.2 eV too high.", "Energies are from the Fermi level, and states are counted down to −12 eV, or −17 for Hf 5d and Zn 3d. A shell may have gaps between its marks, so its centre is a mean and needn't be a level. Weight in a distant band can pull a mark far out, and the centre too.", "Densities of states are of both spins, and are converged to about 5%, except beside narrow peaks and in dips. Those at the Fermi level are averaged over about 0.1 eV, so beside a steep edge they take in its tail.", "The rest of the states lies in shells that aren't named, such as most elements' outer s, or in no orbital, as between the atoms. Most metals' empty p shells aren't projected on, so their neighbours' counts and shares take in part of that weight.", "These states are calculated without spin–orbit coupling, which would split Hf 5d."], "structure": {"cell": {"a": 3.21, "c": 12.399}, "sites": [["Hf", "1a", 0, 0, 0], ["Hf", "2g", 0, 0, 0.2644], ["Ru", "2h", 0.5, 0.5, 0.1286], ["Ru", "2h", 0.5, 0.5, 0.3864], ["Zn", "1b", 0, 0, 0.5]], "relaxed_in": "r²SCAN", "starting_structure": "a calculated one from the Alexandria database"}, "values": {"filled_shells": {"Hf 5d": {"electrons_per_atom": 2.9, "centre_eV": -2.58, "lower_mark_eV": -4.3, "upper_mark_eV": -0.8}, "Ru 4d": {"electrons_per_atom": 7.5, "centre_eV": -2.17, "lower_mark_eV": -4.0, "upper_mark_eV": -0.6}, "Zn 3d": {"electrons_per_atom": 9.9, "centre_eV": -6.8, "lower_mark_eV": -7.0, "upper_mark_eV": -6.2}}, "states_at_the_fermi_level_per_eV_per_atom": 0.41, "mean_states_per_eV_per_atom_in_ranges_from_the_fermi_level": {"−1.5 to 0 eV": 1.03, "−0.3 to 0 eV": 0.55, "0 to 0.3 eV": 0.33, "0 to 1.5 eV": 0.28}, "shares_at_the_fermi_level_percent": {"Ru 4d": 50, "Hf 5d": 26, "Zn 3d": 1, "the rest": 23}, "states_at_the_fermi_level_per_eV_per_atom_of_its_element": {"Hf 5d": 0.28, "Ru 4d": 0.41, "Zn 3d": 0.026}}, "ground_state": {"method": "r²SCAN", "program": "our DFT code", "energy_above_hull_meV_per_atom": 20, "magnetic_order": "none"}, "notes_on_the_results": {"notes": ["Within 1.5 eV of the Fermi level the density of states, per eV and atom and averaged over about 0.1 eV, is highest (1.55) at the lower end of that range. Within 1.5 eV of the Fermi level it is lowest (0.18) at +0.55 eV."]}, "run_times": {"this_property": ["Our DFT code, r²SCAN single point with density of states (8 atoms, 363 k-points, 2,400-point k-mesh for the density of states): 17 s on 16 vCPUs (AMD EPYC)."]}}